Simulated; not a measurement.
{"formula": "AgSnAsS4", "space_group": "Imma", "property": "lattice thermal conductivity", "of": {"temperature_K": 300}, "method": {"name": "harmonic phonons by finite displacements in r²SCAN", "program": "Our DFT code for the forces and phonopy 4.13 for the interpolation, with our own scripts for the force constants and sums", "known_error": "In our tests of r²SCAN, 11 of 136 crystals with a measured structure had an imaginary mode, and in 7 crystals whose lowest mode was at 20i to 73i cm⁻¹, VASP's lay within 9 cm⁻¹ of it."}, "notes": ["Wavevectors q are in the reciprocal axes of the conventional cell.", "The values leave out spin–orbit coupling.", "The remaining notes are on the crystal's structure and ground state.", "r²SCAN puts Cu's and Ag's filled d levels too high, so such a compound's gap is typically 0.6 to 1.1 eV too narrow, and can close."], "caution": "Some of these results are doubtful; see the notes after them.", "structure": {"cell": {"a": 7.584, "b": 7.677, "c": 10.659}, "sites": [["Ag", "4e", 0, 0.25, 0.6339], ["Sn", "4a", 0, 0, 0], ["As", "4c", 0.25, 0.25, 0.25], ["S", "8h", 0, 0.0196, 0.2384], ["S", "8i", 0.2315, 0.25, 0.0051]], "relaxed_in": "r²SCAN", "starting_structure": "a calculated one from the Alexandria database"}, "values": {"conductivity_W_per_m_K": null}, "ground_state": {"method": "r²SCAN", "program": "our DFT code", "energy_above_hull_meV_per_atom": 53, "magnetic_order": "none"}, "notes_on_the_results": {"notes": ["No conductivity was calculated, since the Boltzmann equation needs every phonon to be real.", "There are imaginary modes at 3 of the 5 wavevectors that were calculated. The lowest calculated mode is 108i cm⁻¹ at q = (0, 1/2, 1/2). It has 57% of its kinetic energy on S and 43% on As. S moves furthest. So the crystal would distort at 0 K, unless zero-point motion prevents it. Heat can make such a structure stable, which harmonic phonons can't show."]}, "run_times": {"this_property": ["Our DFT code, r²SCAN single point (14 atoms, 6×6×6 k-mesh): 35 s on 4 vCPUs (AMD EPYC).", "Our DFT code, r²SCAN single point, 64 runs: from 16 s (14 atoms, 6×6×6 k-mesh) to 76 s (28 atoms, 108 k-points) on 16 vCPUs (AMD EPYC), summing to 50 min.", "Our DFT code, r²SCAN DFPT permittivity and Born charges with their ground state (14 atoms, 4×4×4 k-mesh, further k-points of its own for the field's response): 39 s on 16 vCPUs (AMD EPYC).", "phonopy, phonon spectrum and thermal properties from given force constants (14 atoms): 4 s on 4 vCPUs (AMD EPYC).", "phonopy, phonon density of states from given force constants (14 atoms): 2 s on 4 vCPUs (AMD EPYC).", "Together these used 14 vCPU-hours."]}}